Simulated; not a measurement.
{"formula": "Sc6Au5Zn", "space_group": "Cmmm", "property": "electric field gradients and quadrupole couplings", "method": {"name": "r²SCAN", "program": "dft", "known_error": "These runs use's own PAW data, which differ from the ground state's."}, "notes": ["The gradients are for atoms at rest. Vzz is the tensor's principal value of largest size. A coupling is the size of eQVzz/h, for the isotope's tabulated quadrupole moment Q (Stone, IAEA, INDC(NDS)-0833, 2021). A site's number counts its element's sites in the structure's order.", "Spin–orbit coupling is left out, which can move the gradients at and beside Au. In our tests it moved some heavy elements' by next to nothing, and Bi's in Bi₂Se₃ by over half."], "caution": "Some of these results are doubtful; see the notes after them.", "structure": {"cell": {"a": 4.745, "b": 14.465, "c": 6.738}, "sites": [["Sc", "4k", 0, 0, 0.2438], ["Sc", "8n", 0, 0.3328, 0.2545], ["Au", "2b", 0.5, 0, 0], ["Au", "4i", 0, 0.1738, 0], ["Au", "4j", 0, 0.1492, 0.5], ["Zn", "2c", 0.5, 0, 0.5]], "relaxed_in": "r²SCAN", "starting_structure": "a calculated one from the Alexandria database"}, "values": {"sites": {"Sc1": {"Vzz_1e21_V_per_m2": 0.83, "asymmetry": 0.91, "isotope": "45Sc", "quadrupole_coupling_size_MHz": 4.4, "highest_NQR_line_MHz": 0.859}, "Sc2": {"Vzz_1e21_V_per_m2": 1.61, "asymmetry": 0.19, "isotope": "45Sc", "quadrupole_coupling_size_MHz": 8.55, "highest_NQR_line_MHz": 1.82}, "Au1": {"Vzz_1e21_V_per_m2": -13.3, "asymmetry": 0.36, "Vzz_axis": "along c", "isotope": "197Au", "quadrupole_coupling_size_MHz": 176, "highest_NQR_line_MHz": 89.6}, "Au2": {"Vzz_1e21_V_per_m2": 1.37, "asymmetry": 0.47, "Vzz_axis": "along c", "isotope": "197Au", "quadrupole_coupling_size_MHz": 18.1, "highest_NQR_line_MHz": 9.38}, "Au3": {"Vzz_1e21_V_per_m2": -9.42, "asymmetry": 0.44, "Vzz_axis": "along a", "isotope": "197Au", "quadrupole_coupling_size_MHz": 125, "highest_NQR_line_MHz": 64.3}, "Zn": {"Vzz_1e21_V_per_m2": 1.63, "asymmetry": 0.96, "isotope": "67Zn", "quadrupole_coupling_size_MHz": 4.82, "highest_NQR_line_MHz": 1.29}}}, "ground_state": {"method": "r²SCAN", "program": "dft", "energy_above_hull_meV_per_atom": 0, "magnetic_order": "none"}, "notes_on_the_results": {"notes": ["At Au2, a coarser mesh of k-points changes the gradient by 6%.", "By Löwdin's projections in the DFT code, Au1's d orbitals hold 9.59 electrons, and dxy + dx²−y² − (dxz + dyz)/2 − dz² is +0.01, with z along the axis of Vzz; Au2's d orbitals hold 9.60 electrons, and dxy + dx²−y² − (dxz + dyz)/2 − dz² is 0.00, with z along the axis of Vzz; Au3's d orbitals hold 9.57 electrons, and dxy + dx²−y² − (dxz + dyz)/2 − dz² is 0.00, with z along the axis of Vzz. These counts move charge from anions to cations, so they compare only between sites with like neighbours, and to about 0.03 electron. A positive imbalance makes Vzz more positive, but uneven p orbitals, which aren't counted, often outweigh it.", "The gradient at Au1, Au2 and Au3 is less sure than the known error says. Those of linear gold(I) were 11 to 38% too small, and those of square-planar gold(III) up to 1.9 mm/s off, most of all where the measured one is near zero.", "At Sc1, Sc2 and Zn, a coarser mesh of k-points may change the gradient by up to a quarter, or by 0.04 × 10²¹ V/m² where it is small.", "Where the asymmetry is near 1, Vzz's sign and axis say little."]}, "run_times": {"this_property": ["r²SCAN single point with electric field gradients (12 atoms, 900 k-points): 1.9 min on 4 vCPUs (Intel Xeon).", "r²SCAN single point with electric field gradients on a coarser k-mesh as a check (12 atoms, 384 k-points): 86 s on 4 vCPUs (Intel Xeon).", "r²SCAN single point (12 atoms, 384 k-points): 19 s on 16 vCPUs (AMD EPYC).", "Together these used 18 vCPU-minutes."]}}